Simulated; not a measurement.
{"formula": "C24H26Cl14N4Si", "space_group": "C2/m", "property": "effective masses", "method": {"name": "r²SCAN+rVV10 without spin–orbit coupling or phonons, as the bare bands' conductivity masses, averaged over each edge's carriers at 300 K", "program": "The DFT code and BoltzTraP2 26.3.1"}, "notes": ["A carrier's mass is the harmonic mean over directions.", "The distance to the next band is the least at one k-point, among the states within 0.1 eV of the edge.", "A density-of-states mass gives the effective density of states at 300 K, and can lie under the conductivity mass where a band isn't parabolic.", "Values are capped at 50 mₑ. A heavier mass is only rough, and the interpolation's noise can make it far too light.", "Coordinates of k are in the reciprocal axes of the conventional cell.", "The remaining notes are on the crystal's structure and ground state.", "In a crystal of molecules, the gap in r²SCAN+rVV10 was typically 35 to 45% narrower than by G₀W₀ in our tests."], "structure": {"cell": {"a": 10.425, "b": 14.852, "c": 12.056, "beta": 100.97}, "sites": [["N", "4g", 0, 0.1326, 0], ["N", "4i", 0.1321, 0, 0.1411], ["H", "4g", 0, 0.3917, 0], ["H", "4i", -0.0102, 0, 0.2391], ["H", "4i", 0.1047, 0, 0.9331], ["H", "4i", 0.151, 0, 0.4219], ["H", "4i", 0.2843, 0, 0.0527], ["H", "4i", 0.3889, 0, 0.4154], ["H", "4i", 0.4574, 0, 0.2263], ["H", "8j", 0.15, 0.3051, 0.8997], ["H", "8j", 0.1461, 0.1372, 0.906], ["H", "8j", 0.1878, 0.3813, 0.2554], ["Si", "2a", 0, 0, 0], ["C", "4g", 0, 0.3188, 0], ["C", "4i", 0.0944, 0, 0.2417], ["C", "4i", 0.1843, 0, 0.3421], ["C", "4i", 0.2602, 0, 0.1367], ["C", "4i", 0.3166, 0, 0.338], ["C", "4i", 0.3553, 0, 0.234], ["C", "8j", 0.082, 0.1781, 0.9467], ["C", "8j", 0.0838, 0.2711, 0.9448], ["C", "8j", 0.2203, 0.3338, 0.3244], ["Cl", "4i", 0.3373, 0, 0.859], ["Cl", "8j", 0.1129, 0.1437, 0.6207], ["Cl", "8j", 0.124, 0.3504, 0.4289], ["Cl", "8j", 0.2009, 0.2221, 0.2715]], "relaxed_in": "r²SCAN+rVV10", "starting_structure": "a measured one from the Crystallography Open Database"}, "values": {"electron_mass_mₑ": 17, "electron_masses_by_direction_mₑ": {"along b": 13, "at 20° from the normal to the bc plane": 13, "at 20° from c": 44}, "electron_density_of_states_mass_mₑ": 10, "effective_density_of_conduction_states_at_300_K_per_cm3": 8.1e+20, "conduction_bottom_at": "zone-boundary point k = (0.5, 0.5, 0)", "distance_to_the_next_conduction_band_eV": 0.25, "hole_mass_mₑ": 14, "hole_masses_by_direction_mₑ": {"along a": 4.8, "along b": "over 50", "normal to the ab plane": "over 50"}, "hole_density_of_states_mass_mₑ": 11, "effective_density_of_valence_states_at_300_K_per_cm3": 8.9e+20, "valence_top_at": "zone-boundary point k = (0.5, 0.5, −0.5)", "distance_to_the_next_valence_band_eV": 0.07}, "ground_state": {"method": "r²SCAN+rVV10", "program": "dft", "energy_above_hull_meV_per_atom": 312, "magnetic_order": "none"}, "notes_on_the_results": {"notes": ["The valence band comes within 0.02 eV of its top at the zone-boundary point k = (0.5, 0.5, 0) too.", "Holes, whose edge lies at the zone-boundary point k = (0.5, 0.5, −0.5): 4.83 mₑ along a, 330 along b and 780 normal to the ab plane, with a harmonic mean of 14.2. Their band comes within 0.02 eV of that edge at the zone-boundary point k = (0.5, 0.5, 0), where the gap counts as direct. Their density-of-states mass, with all bands and valleys, is 10.8 mₑ. At the edge's own wavevector, the next band lies 0.16 eV lower. Among the states within 0.1 eV of the edge, that vertical distance falls to about 0.07 eV."], "on_the_method": {"known_error": "We have no test on crystals of molecules or on bands as narrow as its electrons' and holes', whose masses depend strongly on the functional, and whose real carriers often hop as small polarons."}}, "run_times": {"this_property": ["r²SCAN+rVV10 single point with band energies, 5 runs (69 atoms, 12 k-points): from 15 s (bands at 1 k-point) to 2.8 min (bands at 320 k-points) on 16 vCPUs (Intel Xeon), summing to 7.3 min.", "BoltzTraP2, band interpolation and Boltzmann transport (69 atoms, 9 bands, 147 irreducible k-points): 3 s on 4 vCPUs (AMD EPYC).", "Together these used 1.9 vCPU-hours."]}}